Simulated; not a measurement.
{"material": "amorphous Si₅₉C₃₀H₁₁ at 2.535 g/cm³", "family": "covalent amorphous films", "design": {"base": "Si", "second": "H", "second_percent": 11, "third": "C", "third_percent": 30, "fourth": null, "fourth_percent": 0, "packing": 105}, "nominal_atomic_percent": {"C": 30.0, "H": 11.0, "Si": 59.0}, "method": "One cell of this glass, which learned potentials quenched from the melt and DFT then relaxed. One cell's values scatter about the glass's. Springs hindered gas molecules from forming while it was hot, and where there is Si they also hinder any O from bonding to C or H. The density is an input. So fast a quench leaves far more dangling bonds than a real film has, and the composition may really crystallise or unmix. VASP then calculated the cells in r²SCAN+rVV10 at one k-point, without spin. A cell counts as relaxed if no force is over 0.15 eV/Å. A learned potential proposes how the ions follow a strain or a field, and directions in which it slides are pinned. That can leave one cell's modulus a fifth too high. The moduli are Voigt's averages, an upper bound. Neighbours are counted within 0.4 Å of the sum of their covalent radii but not across four-membered rings, and their means are over the atoms other than hydrogen. The mean bond length averages each kind of bond's median, and leaves out bonds to hydrogen. The formation energy is from the elements' crystals and molecules, whose runs had their own cutoff and k-meshes, with no correction. The electrons' responses are plain r²SCAN's. The spectrum is of independent electrons on a finer mesh, with the empty bands raised by HSE06's shift. The index is at 633 nm, from ε∞ in a finite field, with that spectrum's dispersion. A defect's absorption can pull a cell's index below √ε∞.", "check_against_measurements": {"summary": "Against measurements on deposited films, at their measured densities, this method's mean error, and its root-mean-square error in a change, were: Young's modulus 15% high and 31% (9 cases, and 4 with no value); index 31% high and 76% (10 cases, and 7 with no value); dielectric constant κ 4% low and 23% (13 cases, and 1 with no value). Over amorphous materials of all sorts, they were 1% high and 2% for 50 bond lengths, and 1% high and 13% for 53 coordination numbers. The index did no better than predicting no change. No formation energy or thermal conductivity was compared.", "properties": {"Young's modulus": {"bar": "missed, with an error in a change of 31%, against a bar of 22% and 143% for predicting no change", "least_change_taken_as_resolved": "37%"}, "dielectric constant κ": {"bar": "missed, with an error in a change of 23%, against a bar of 15% and 40% for predicting no change", "least_change_taken_as_resolved": "27%"}, "mean bond length": {"bar": "missed, with an error in a change of 2.7% among films, against a bar of 2% and 22% for predicting no change", "least_change_taken_as_resolved": "4%"}, "mean coordination number": {"bar": "missed, with an error in a change of 13% (15% among films), against a bar of 10% and 69% for predicting no change", "least_change_taken_as_resolved": "17%"}}, "failed": {"refractive index": "an error in a change of 76%, against a bar of 3.5% and 18% for predicting no change"}}, "atoms_in_the_cell": {"C": 33, "H": 12, "Si": 65}, "density_g_per_cm3": 2.535, "youngs_modulus_gpa": 155.403, "mean_coordination": 3.939, "mean_bond_length_angstrom": 2.081, "formation_energy_ev_per_atom": 0.21, "pressure_gpa": -0.468, "bulk_modulus_gpa": 97.273, "shear_modulus_gpa": 62.981, "failures": [], "structure_from_the_learned_potential": {"cubic_cell_side_angstrom": 11.353, "positions_angstrom": {"C": [[3.129, 8.061, 10.953], [9.877, 1.589, 1.888], [6.433, 1.518, 9.031], [1.079, 2.861, 3.365], [5.643, 7.982, 9.089], [10.66, 4.579, 2.194], [7.973, 3.904, 0.767], [7.329, 10.394, 7.347], [11.064, 7.412, 1.442], [10.329, 5.056, 10.583], [1.843, 5.953, 8.992], [2.546, 6.136, 7.697], [4.922, 8.854, 8.034], [8.833, 1.638, 7.642], [8.242, 6.556, 2.455], [3.862, 6.237, 7.413], [1.878, 5.415, 0.644], [7.421, 0.504, 3.627], [4.486, 5.544, 10.413], [5.78, 7.858, 0.919], [10.265, 1.347, 4.973], [11.317, 3.352, 7.286], [6.588, 4.945, 8.248], [0.79, 2.733, 0.219], [8.285, 3.452, 3.65], [4.808, 10.524, 10.492], [7.545, 4.392, 9.095], [8.452, 9.236, 1.536], [7.103, 0.722, 0.695], [9.349, 2.105, 10.26], [0.451, 2.761, 8.611], [8.18, 6.904, 10.703], [6.139, 1.426, 3.907]], "H": [[8.187, 10.171, 6.7], [4.096, 8.28, 7.622], [11.253, 4.874, 4.977], [6.25, 1.286, 1.117], [0.926, 6.55, 8.943], [7.571, 11.191, 4.488], [1.832, 6.247, 6.872], [10.094, 0.326, 5.345], [0.798, 3.428, 6.578], [11.006, 4.393, 7.441], [1.486, 3.093, 8.768], [1.465, 4.928, 9.045]], "Si": [[0.942, 8.953, 4.314], [1.104, 0.946, 11.136], [9.994, 6.781, 9.895], [8.364, 5.019, 10.665], [1.044, 10.904, 3.079], [2.779, 6.258, 10.578], [3.283, 5.128, 4.156], [6.425, 4.283, 6.474], [6.121, 3.943, 1.129], [9.681, 0.63, 9.011], [3.962, 10.863, 5.554], [5.12, 6.065, 0.805], [8.547, 4.078, 5.407], [9.545, 7.965, 2.524], [1.86, 9.286, 10.264], [8.803, 4.693, 2.303], [3.796, 6.994, 5.642], [5.942, 1.89, 5.777], [0.693, 0.8, 8.814], [10.874, 0.061, 1.311], [6.456, 0.145, 10.353], [8.572, 2.031, 0.575], [11.26, 2.839, 1.881], [3.268, 10.674, 2.194], [4.008, 10.308, 8.816], [5.193, 6.133, 8.779], [3.061, 6.059, 2.029], [5.618, 5.08, 4.457], [8.108, 10.2, 9.296], [3.038, 0.932, 8.241], [7.249, 6.718, 4.063], [2.643, 1.407, 5.988], [4.199, 3.144, 6.625], [4.784, 2.379, 8.838], [7.609, 7.605, 0.972], [7.229, 10.681, 2.044], [1.125, 7.369, 2.683], [11.304, 5.617, 0.815], [4.934, 8.607, 10.755], [0.534, 4.721, 3.64], [8.027, 2.613, 9.029], [5.605, 8.28, 4.623], [10.283, 9.189, 7.069], [2.475, 9.064, 6.012], [8.999, 6.366, 5.608], [9.504, 9.965, 0.144], [7.526, 7.932, 9.267], [10.896, 3.27, 10.208], [1.094, 9.781, 7.93], [9.014, 1.68, 3.548], [4.456, 3.684, 10.745], [0.732, 1.424, 4.481], [5.284, 9.067, 2.352], [9.864, 2.499, 6.418], [2.911, 2.954, 2.954], [6.433, 3.215, 3.353], [7.177, 0.86, 7.388], [2.414, 3.596, 0.59], [11.161, 8.408, 11.163], [5.8, 9.686, 6.598], [2.881, 8.423, 1.445], [10.163, 8.289, 4.844], [4.312, 0.916, 3.612], [3.119, 11.108, 11.288], [9.159, 7.284, 7.74]]}}, "structure_relaxed_by_dft": {"cubic_cell_side_angstrom": 11.353, "positions_angstrom": {"C": [[3.086, 8.028, 10.657], [9.88, 1.559, 1.899], [6.439, 1.556, 9.057], [1.061, 2.917, 3.361], [5.671, 8.0, 9.098], [10.601, 4.528, 2.178], [7.942, 3.907, 0.792], [7.311, 10.442, 7.294], [11.0, 7.318, 1.572], [10.316, 5.029, 10.59], [1.914, 5.652, 8.957], [2.546, 6.142, 7.72], [4.961, 8.903, 8.044], [8.832, 1.653, 7.645], [8.179, 6.551, 2.495], [3.866, 6.288, 7.426], [1.833, 5.404, 0.637], [7.419, 0.543, 3.69], [4.483, 5.572, 10.442], [5.687, 7.937, 0.973], [10.288, 1.319, 4.978], [0.028, 3.303, 7.295], [6.629, 4.954, 8.283], [0.818, 2.676, 0.211], [8.311, 3.467, 3.68], [4.807, 10.547, 10.533], [7.593, 4.409, 9.12], [8.43, 9.25, 1.568], [7.109, 0.72, 0.709], [9.363, 2.093, 10.287], [0.475, 2.697, 8.627], [8.197, 6.924, 10.768], [6.149, 1.497, 4.0]], "H": [[8.162, 10.304, 6.603], [4.105, 8.339, 7.667], [11.192, 4.82, 5.011], [6.236, 1.296, 1.091], [0.832, 5.792, 8.916], [7.569, 11.229, 4.555], [1.805, 6.393, 6.946], [10.116, 0.287, 5.327], [0.879, 3.368, 6.599], [11.072, 4.354, 7.435], [1.514, 3.001, 8.824], [2.071, 4.564, 9.027]], "Si": [[0.888, 8.941, 4.243], [1.158, 0.86, 11.114], [10.05, 6.799, 9.952], [8.378, 5.025, 10.714], [1.124, 10.885, 3.026], [2.736, 6.219, 10.534], [3.392, 5.128, 4.184], [6.629, 4.273, 6.505], [6.091, 4.003, 1.176], [9.705, 0.615, 9.039], [3.919, 10.822, 5.584], [5.027, 6.143, 0.854], [8.683, 4.136, 5.409], [9.487, 7.955, 2.548], [2.074, 9.229, 9.619], [8.772, 4.691, 2.318], [3.795, 7.048, 5.655], [5.946, 2.06, 5.853], [0.705, 0.729, 8.777], [10.905, 0.039, 1.302], [6.477, 0.14, 10.356], [8.564, 2.022, 0.596], [11.246, 2.819, 1.864], [3.429, 10.704, 2.356], [3.994, 10.327, 8.854], [5.2, 6.159, 8.799], [2.968, 6.128, 2.039], [5.668, 5.053, 4.562], [8.095, 10.187, 9.167], [3.127, 0.97, 8.147], [7.248, 6.713, 4.129], [2.628, 1.396, 5.898], [4.031, 3.212, 6.581], [4.79, 2.449, 8.823], [7.544, 7.638, 1.019], [7.226, 10.716, 2.104], [1.053, 7.144, 2.843], [11.258, 5.581, 0.829], [4.893, 8.612, 10.742], [0.407, 4.747, 3.641], [8.064, 2.617, 9.04], [5.638, 8.3, 4.627], [10.094, 9.244, 7.088], [2.418, 9.034, 5.921], [9.063, 6.413, 5.627], [9.542, 9.935, 0.178], [7.539, 7.909, 9.29], [10.917, 3.234, 10.21], [0.933, 9.734, 7.688], [9.028, 1.678, 3.567], [4.455, 3.707, 10.769], [0.73, 1.416, 4.423], [5.306, 9.223, 2.419], [9.918, 2.476, 6.431], [2.905, 3.036, 2.99], [6.451, 3.256, 3.385], [7.147, 0.915, 7.395], [2.403, 3.598, 0.589], [11.239, 8.388, 11.351], [5.806, 9.685, 6.566], [2.107, 9.008, 0.61], [10.086, 8.405, 4.828], [4.308, 1.034, 3.744], [3.223, 11.121, 0.119], [9.163, 7.251, 7.791]]}}, "run_times": ["melt and quenches on learned NEPs in LAMMPS, and an anneal on PET-MAD-S 1.6, 6 runs (107 to 110 atoms): 2,957 to 3,975 s each on 4 vCPUs (Intel Xeon).", "r²SCAN+rVV10 relaxation in VASP, 6 runs (107 to 110 atoms): 504 to 1,067 s each on 16 vCPUs (AMD EPYC, Intel Xeon).", "r²SCAN response to a field in VASP, 4 runs (107 to 110 atoms): 986 to 2,064 s each on 16 vCPUs (AMD EPYC, Intel Xeon).", "r²SCAN+rVV10 force constants in VASP, 4 runs (107 to 110 atoms): 543 to 792 s each on 16 vCPUs (AMD EPYC).", "r²SCAN+rVV10 elastic constants in VASP, 6 runs (107 to 110 atoms): 811 to 1,276 s each on 16 vCPUs (AMD EPYC, Intel Xeon).", "HSE06 levels in VASP, 4 runs (107 to 110 atoms): 85 to 126 s each on 16 vCPUs (AMD EPYC, Intel Xeon).", "r²SCAN optical spectrum in VASP, 4 runs (107 to 110 atoms): 450 to 503 s each on 16 vCPUs (AMD EPYC)."]}